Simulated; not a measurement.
{"formula": "AgZnGaS3", "space_group": "Cm", "property": "Pockels effect", "method": {"name": "r²SCAN perturbation theory for χ⁽²⁾, the Raman tensors, the Born charges and the vibrations at Γ, in a clamped cell at 0 K and at low optical frequency", "program": "The DFT code, with our own scripts for combining those by Veithen, Gonze and Ghosez's formula", "known_error": "In our tests on three crystals whose gaps in r²SCAN are under 1.5 eV, CdSe's r was 0.9 times the measured one, GaAs's 1.4 times, and CuCl's had the wrong sign."}, "notes": ["r is in Voigt's notation, with x along a, y along b and z normal to both. Symmetry gives the entries that aren't listed, and all change sign in the inverted crystal.", "Each largest value is over all polarisations of the light and directions of the field. The field's sense, which isn't given, is the one that makes r positive, and its parts' signs follow that.", "A field E changes the refractive index n by −n³rE/2.", "The electrons' and the ions' parts are given for the six largest entries only.", "The remaining notes are on the crystal's structure and ground state.", "r²SCAN puts Cu's and Ag's filled d levels too high, so such a compound's gap is typically 0.6 to 1.1 eV too narrow, and can close."], "structure": {"cell": {"a": 12.933, "b": 3.798, "c": 5.666, "beta": 115.86}, "sites": [["Ag", "2a", 0, 0, 0], ["Zn", "2a", 0.3326, 0, 0.3155], ["Ga", "2a", 0.6638, 0, 0.6643], ["S", "2a", 0.1777, 0, 0.4378], ["S", "2a", 0.4986, 0, 0.6981], ["S", "2a", 0.8182, 0, 0.0662]], "relaxed_in": "r²SCAN", "starting_structure": "a calculated one, made by putting other elements into a structure from the Materials Project or the Crystallography Open Database and relaxing it with the learned potential PET-OMat"}, "values": {"largest_r_pm_per_V": 4.23, "largest_n3r_pm_per_V": 64.0, "largest_n3r_over_the_permittivity_along_the_field_pm_per_V": 7.11, "of_the_largest_r": {"light_polarised": "at θ = 80° from z and φ = 180° from x", "field": "at θ = 83° from z and φ = 180° from x", "electrons_part_pm_per_V": 2.8, "ions_part_pm_per_V": 1.43, "clamped_permittivity_along_the_field": 9.01, "vibrations_that_give_most": [{"frequency_cm-1": 254, "part_pm_per_V": 1.03, "kinetic_energy": "69% on S, 17% on Ga and 11% on Zn"}, {"frequency_cm-1": 386, "part_pm_per_V": -0.62, "kinetic_energy": "80% on S and 18% on Ga"}, {"frequency_cm-1": 326, "part_pm_per_V": 0.38, "kinetic_energy": "91% on S"}]}, "r_pm_per_V": {"r11": 3.93, "r33": -2.36, "r31": -1.96, "r53": -1.87, "r51": -1.31, "r13": -1.15, "r42": 1.07, "r23": 0.66, "r62": -0.42, "r21": -0.3}, "electrons_parts_pm_per_V": {"r11": 2.57, "r33": -2.08, "r31": -1.36, "r53": -1.37, "r51": -0.9, "r13": -0.93}, "ions_parts_pm_per_V": {"r11": 1.35, "r33": -0.28, "r31": -0.6, "r53": -0.5, "r51": -0.41, "r13": -0.22}, "refractive_indices_for_light_polarised": {"along b": 2.425, "at θ = 55° from z and φ = 0° from x": 2.464, "at θ = 35° from z and φ = 180° from x": 2.482}}, "ground_state": {"method": "r²SCAN", "program": "dft", "energy_above_hull_meV_per_atom": 22, "magnetic_order": "none"}, "notes_on_the_results": {"notes": ["The electrons' response keeps r²SCAN's own gap, which is about 1.3 eV on its k-mesh, though a mesh can miss the band edges. The cell is clamped, as above its acoustic resonances, so the part that a piezoelectric strain adds is left out.", "The product n³r is largest for about the same light and field as r.", "The ratio of n³r to the clamped permittivity along the field is largest for about the same light and field as r."]}, "run_times": {"this_property": ["r²SCAN DFPT Raman tensors and χ⁽²⁾ with their ground state (6 atoms, 144 k-points, 2,250-point k-mesh for the density and further k-points of its own for the field's response): 9.8 min on 16 vCPUs (AMD EPYC).", "r²SCAN DFPT Γ-point phonons, permittivity and Born charges with their ground state (6 atoms, 200 k-points, 1,372-point k-mesh for the density and further k-points of its own for the field's response): 49 s on 16 vCPUs (AMD EPYC).", "Together these used 2.8 vCPU-hours."]}}